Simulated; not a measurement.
{"formula": "GdCu", "space_group": "Pm-3m", "property": "surface energy and work function", "of": {"face": "(1 1 1)", "termination": "half a plane of Cu, with Gd at 1.01 Å beneath it as cut"}, "method": {"name": "r²SCAN on a slab", "program": "dft", "known_error": "In our r²SCAN tests on four faces of Fe and Ni, work functions were 0.25 to 1.0 eV too low, and Fe's mean surface energy matched measurement; other magnets' are untested."}, "notes": ["The slab was started in the crystal's magnetic order, and no other was tried at the face.", "The surface stress is rough: in our test on one face of a metal, it went from 0.8 to 1.9 N/m with the mesh and the thickness.", "The moments are sizes, for each element's outermost atoms, however deep those lie. Each is within a sphere whose radius is about 0.4 of its atom's shortest bond, so a change in that bond at the face changes the value by that alone.", "The cut leaves half of one plane on each side, and a face that ends in a whole plane can have very different values.", "The slab is bare and stoichiometric. A learned potential (PET-OMat, with Tb for Gd) chose its cut and starting positions, from which r²SCAN relaxed it. A reconstruction may have been missed, and no other thickness was tried.", "The remaining notes are on the crystal's structure and ground state.", "A real form can lie above another if it is made at high pressure or temperature. DFT can also misrank two forms, as r²SCAN puts rutile above anatase, and hcp Co above bcc.", "r²SCAN can choose the wrong magnetic order in a metal."], "caution": "The crystal's structure or ground state is in some doubt; see the notes after the results.", "values": {"surface_energy_J_per_m2": 1.23, "work_function_eV": 2.88, "tensile_surface_stress_averaged_over_directions_N_per_m": 1.5, "outer_atoms_move_out_from_slab_middle_A": {"Cu": -0.49}, "moment_within_spheres_of_topmost_atoms_μB": {"Gd": 7.2}, "their_moment_within_spheres_in_the_crystal_μB": {"Gd": 7.19}}, "structure": {"cell": {"a": 3.49}, "sites": [["Gd", "1a", 0, 0, 0], ["Cu", "1b", 0.5, 0.5, 0.5]], "relaxed_in": "r²SCAN", "starting_structure": "a measured one from the Crystallography Open Database", "slab": {"atoms": 24, "thickness_A": 12.1, "surface_cell": {"a": 4.94, "b": 8.53, "gamma": 90.0}}}, "ground_state": {"method": "r²SCAN", "program": "dft", "energy_above_hull_meV_per_atom": 22, "magnetic_order": "antiferromagnetic"}, "notes_on_the_results": {"notes": ["The cut breaks 28.4 Gd–Cu (3.02 Å), 14.2 Cu–Cu (3.48 to 3.50 Å) and 14.2 Gd–Gd (3.48 to 3.50 Å) bonds per nm², for the two new faces together.", "Another cut of this face gives 1.25 J/m², as the mean of its two sides.", "The remaining notes are on the crystal's structure and ground state.", "The crystal lies 22 meV per atom above another structure of this formula, one from our own calculations in space group Cmcm.", "In its magnetic order, a distortion strains the crystal by up to 0.3%, which is averaged out in the structure that is given."]}, "run_times": {"this_property": ["The learned potential PET-OMat, first guess at the structure, which DFT may not use (4 atoms): 11 s on 4 vCPUs (AMD EPYC).", "The learned potential PET-OMat, screening and relaxations of candidate slabs, 3 runs (at most 96 atoms): from 23 s (1 face) to 2.7 min (7 faces) on 16 vCPUs (AMD EPYC), summing to 4.0 min.", "r²SCAN relaxation in a fixed cell, 5 runs (spin-polarised, cell with vacuum): from 54 s (12 atoms, 64 k-points, 4 steps) to 4.0 min (24 atoms, 32 k-points, 5 steps) on 16 vCPUs, summing to 9.4 min.", "r²SCAN single point, 6 runs (spin-polarised): from 31 s (12 atoms, 176 k-points, cell with vacuum) to 7.2 min (24 atoms, 77 k-points, cell with vacuum) on 16 vCPUs, summing to 15 min.", "r²SCAN single point, 3 runs (4 atoms, spin-polarised): from 37 s (2,299 k-points) to 1.8 min (2,541 k-points) on 4 vCPUs (Intel Xeon), summing to 3.6 min.", "Together these used 7.8 vCPU-hours.", "These runs were for 5 cuts of its faces together."]}}